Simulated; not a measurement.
{"formula": "LaY7O12", "space_group": "C2/c", "property": "point defect", "of": {"defect": "O vacancy", "site": ["O", "8f", 0.1278, 0.3584, 0.0296]}, "method": {"name": "r²SCAN supercell at one k-point, searched from several starting structures in PBEsol, corrected for its size, and set against HSE06's band edges", "program": "VASP 6.6.1, with our DFT code for the band edges and the permittivity, and pydefect 0.10.1 for the correction", "known_error": "Seven anion vacancies' levels were 0.6 eV from measured ones on average; formation energies were 0.5 eV off for Schottky and Frenkel pairs, nearly all in halides, and a like calculation of neutral oxygen vacancies was 0.8 eV off."}, "notes": ["The remaining notes are on the crystal's structure and ground state.", "The gap in r²SCAN is typically 20 to 30% too narrow, by our tests."], "caution": "Some of these results are doubtful; see the notes after them.", "values": {"host_band_gap_eV": 5.57, "stable_charges": [2, 1, 0, -1, -2], "transition_levels": [{"charges": "+2/+1", "above_valence_band_eV": 3.03, "below_conduction_band_eV": 2.54}, {"charges": "+1/0", "above_valence_band_eV": 4.13, "below_conduction_band_eV": 1.44}, {"charges": "0/-1", "above_valence_band_eV": 5.1, "below_conduction_band_eV": 0.47}, {"charges": "-1/-2", "above_valence_band_eV": 5.34, "below_conduction_band_eV": 0.23}], "formation_energy_with_fermi_level_at_valence_band_top_eV": {"+2": -6.4, "+1": -3.37, "0": 0.76, "-1": 5.86, "-2": 11.19}, "formation_energy_with_fermi_level_in_mid_gap_eV": -0.83, "growth_for_these_energies": {"favours_the_defect": "most", "chemical_potentials_from_elements_at_0_K_eV": {"O": -6.14}, "in_equilibrium_with": ["the phases into which the crystal would decompose, in its place", "elemental La", "solid Y₂O₃ from the Materials Project"]}, "opposite_growth": {"chemical_potentials_from_elements_at_0_K_eV": {"O": -1.1}, "in_equilibrium_with": ["the phases into which the crystal would decompose, in its place", "O₂ gas at 1000 K and 1 bar"], "adds_to_formation_energy_eV": 5.04}, "unpaired_electrons": {"+2": 0, "+1": 1, "0": 0, "-1": 1, "-2": 2}, "capture_of_a_carrier": {"charge_before": 1, "captures": "hole", "zero_phonon_line_eV": 3.03, "relaxation_energy_eV": 0.95, "mean_phonon_energy_meV": 49, "huang_rhys_factor": 19.5, "classical_barrier_to_nonradiative_capture_eV": 1.15, "emission_peak_if_radiative_eV": 2.09, "emission_width_at_300_K_eV": 0.59}}, "structure": {"cell": {"a": 15.083, "b": 10.706, "c": 10.697, "beta": 134.75}, "sites": [["La", "4a", 0, 0, 0], ["Y", "4b", 0, 0.5, 0], ["Y", "4e", 0, 0.2235, 0.25], ["Y", "4e", 0, 0.7151, 0.25], ["Y", "8f", 0.2194, 0.2513, 0.721], ["Y", "8f", 0.2463, 0.4982, 0.5269], ["O", "8f", 0.0967, 0.3718, 0.4577], ["O", "8f", 0.1067, 0.1333, 0.7555], ["O", "8f", 0.1278, 0.3584, 0.0296], ["O", "8f", 0.1333, 0.1453, 0.2381], ["O", "8f", 0.1407, 0.404, 0.7699], ["O", "8f", 0.1463, 0.107, 0.5146]], "relaxed_in": "r²SCAN", "starting_structure": "an ordered model of a disordered alloy, made by putting other elements into a structure from the Materials Project or the Crystallography Open Database and relaxing it with the learned potential PET-OMat"}, "ground_state": {"method": "r²SCAN", "program": "our DFT code", "energy_above_hull_meV_per_atom": 13, "magnetic_order": "none"}, "notes_on_the_results": {"notes": ["Charges from +2 to −2 were calculated, in a supercell of 80 atoms whose images lie 10.7 Å apart. There, at one mean-value k-point, away from Γ, VASP relaxed 13 defect structures with PBEsol, and then, with r²SCAN, the best at each charge that the defect held. A relaxation stops, often at its first step in the second functional, once it is predicted to gain under 4 meV more in the first or 8 meV in the second, and that gain is counted. One that runs out of steps may have up to 50 meV left. The size correction (after Kumagai and Oba) uses a static permittivity of 13.7 to 13.8 by axis. Of three sites it is on the one that is lowest at a charge of +2, by 0.07 and 0.09 eV in PBEsol. Its other charges were started only there, and on another site its levels may differ. Of the six sites that O has, only three were calculated.", "Aligned by the mean electrostatic potential, HSE06's valence-band top lies 0.72 eV below r²SCAN's, and its conduction-band bottom 0.23 eV above r²SCAN's, whose gap is 4.61 eV with the supercell's settings. Unless it is said below, a deep level stays put while those edges move, so its depth changes by that edge's shift.", "At a charge of +2, its 4 nearest Y (at first 2.27 to 2.37 Å away) move about 0.25 Å outwards. At a charge of +1, with one unpaired electron and 72% of the atoms' spin on four Y, its 4 nearest Y (at first 2.27 to 2.37 Å away) move about 0.15 Å outwards. At a charge of 0, its 4 nearest Y (at first 2.27 to 2.37 Å away) move about 0.05 Å outwards. At a charge of −1, with one unpaired electron and 69% of the atoms' spin on one La and four Y, its 4 nearest Y (at first 2.27 to 2.37 Å away) move by up to 0.2 Å outwards. At a charge of −2, with two unpaired electrons and 73% of the atoms' spin on six Y and two La, its 4 nearest Y (at first 2.27 to 2.37 Å away) move about 0.05 Å outwards.", "These energies put the crystal 13 meV per atom above its competing phases of other formulas, which is within the functional's error, so it is taken as level with them, which narrows the chemical potentials' range or fixes them.", "At a charge of +1 the defect can capture a hole from the valence-band top, which frees 3.03 eV. The atoms then move, by 2.4 amu^½ Å in mass-weighted distance, and give 0.95 eV to phonons, so the emission peaks at 2.09 eV. Of that relaxation, 0.33 eV is the correction for the cell's size, mostly for the ions' polarisation beyond it. The motion and its forces are only those within the cell. By the forces that set off that motion, the phonons' mean energy is 49 meV, and so the Huang–Rhys factor is 19. That makes the band 0.51 eV wide at half its height in the cold, and 0.59 eV at 300 K. The two states' parabolas cross 1.1 eV up, which is the classical barrier to capture without light. Any error in HSE06's gap passes into these energies. Stiff modes rule the phonons' mean energy, so the Huang–Rhys factor is a lower bound. The hole is taken from its band's edge, though by this method it first traps itself in this crystal, by 0.56 eV, which would lower the zero-phonon line by as much. In our tests in GaN, this method's emission peaks were 0.15 to 0.9 eV too low.", "Much of the conduction-band bottom lies on La, whose 4f levels r²SCAN misplaces, so the defect's levels are less sure than usual. That near the conduction-band bottom, and at so high a charge, (−1/−2) may not lie in the gap at all, given the error of the correction for the cell's size.", "O₂ is taken as no richer than at 1000 K and 1 bar, and all else is at 0 K. With the Fermi level less than 3.37 eV above the valence-band top its energy is below zero, so it would form until it had pushed the Fermi level back.", "The charge −1 is stable by only 0.12 eV, which is within this method's error, so it may not be stable at all. Each charge's spin was chosen in PBEsol, at a k-point that splits degenerate levels, so a higher one may be the true one. HSE06 often makes so wide a gap too narrow, by a few tenths of an eV or, in the widest, by over 2 eV, so levels may lie further from one edge or both than is given, and one just inside the true gap may be missed. The edges' error also passes into the formation energies of charged states, and of those with a shallow or localised carrier."]}, "run_times": {"this_property": ["Our DFT code, r²SCAN single point (40 atoms, 24 k-points): 9 s on 16 vCPUs (AMD EPYC).", "Our DFT code, HSE06 single point with band energies (40 atoms, 2×2×2 k-mesh, bands at 3 k-points): 4.6 min on 16 vCPUs (AMD EPYC).", "Our DFT code, r²SCAN single point with band energies (40 atoms, 32 k-points, bands at 4 k-points): 17 s on 16 vCPUs (AMD EPYC).", "Our DFT code, r²SCAN DFPT Γ-point phonons, permittivity and Born charges with their ground state (40 atoms, 24 k-points, further k-points of its own for the field's response): 3.0 min on 16 vCPUs (AMD EPYC).", "pydefect, finite-size charge corrections, 17 runs: 2 to 4 s each on 4 vCPUs, summing to 41 s.", "Its runs, timed or not, include those on the perfect crystal, and any on an element, but not those behind its hull of competing phases."]}}